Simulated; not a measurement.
{"formula": "VTe2", "space_group": "R-3m", "property": "magnetic ground state among collinear orders", "method": {"name": "r²SCAN+rVV10", "program": "dft", "known_error": "On metals of V to Ni other than oxides and halides in our tests, it told rightly whether a magnet has a net moment or is an antiferromagnet in 82 of 96, made strong magnets' net moments 14% too large on average, and gave moments to 13 of 22 that have no magnetic order. Its competing phases and elements may have used any of our builds. Put on one zero, their energies agreed within 0.13 meV per atom in nine of ten, but about one magnetic run in fifty ended in another state."}, "notes": ["The moments are spins alone, and a site's is that within a sphere whose radius is about 0.4 of its atom's shortest bond.", "A label such as V1 counts that element's sites, in the structure's order.", "The values with spin–orbit coupling rest on a further run, with no atom moved and the spins started along c. All the others leave it out.", "Plain r²SCAN's moments in the antiferromagnetic metals that we tested were about right where the measured ones are large, but 1 to 2 μB too high where those are about 2 μB or less. Plain r²SCAN also gives moments, small or large, to many metals that have no magnetic order."], "caution": "Some of these results are doubtful; see the notes after them.", "values": {"magnetic_order": "antiferromagnetic", "kind_of_order_is_decided_in_this_method": false, "net_moment_μB_per_formula_unit": 0.0, "site_moments_μB": {"V1": [1.24, -1.24], "V2": [1.24, -1.24], "Te3": [0.12, -0.12], "Te1": [0.12, -0.12], "Te4": [0.12, -0.12], "Te2": [0.12, -0.12]}, "with_spin_orbit": {"sizes_of_spin_moments_μB": {"V": 1.24}}, "without_it_on_the_same_k_points": {"sizes_of_spin_moments_μB": {"V": 1.24}}, "list_of_orders": [{"order": "the ground state's order (spins opposed in none of the V–V pairs at 3.61 Å, all at 6.96 Å and all at 7.29 Å)", "energy_meV_per_magnetic_atom": -3.9}, {"order": "spins opposed in none of the V–V pairs at 3.61 Å, all at 6.96 Å and none at 7.29 Å", "energy_meV_per_magnetic_atom": -2.5}, {"order": "spins opposed in none of the V–V pairs at 3.61 Å, half at 6.96 Å and half at 7.29 Å", "energy_meV_per_magnetic_atom": -2.0}, {"order": "spins opposed in none of the V–V pairs at 3.61 Å, none at 6.96 Å and all at 7.29 Å", "energy_meV_per_magnetic_atom": -1.8}, {"order": "parallel spins", "energy_meV_per_magnetic_atom": 0}]}, "structure": {"cell": {"a": 3.618, "c": 82.852}, "sites": [["V", "6c", 0, 0, 0.0416], ["V", "6c", 0, 0, 0.4583], ["Te", "6c", 0, 0, 0.1041], ["Te", "6c", 0, 0, 0.1458], ["Te", "6c", 0, 0, 0.2708], ["Te", "6c", 0, 0, 0.3125]], "relaxed_in": "r²SCAN+rVV10", "starting_structure": "a calculated one from the Open Quantum Materials Database"}, "ground_state": {"method": "r²SCAN+rVV10", "program": "dft", "energy_above_hull_meV_per_atom": 138}, "notes_on_the_results": {"notes": ["By their coarse meshes of k-points, the list's energies can be several meV off.", "The crystal's relaxation moved far from the starting structure.", "The crystal's relaxation began in space group C222_1 with 12 atoms in the primitive cell, and ended within 0.03 Å of the higher symmetry of space group R-3m.", "The crystal lies 138 meV per atom above another structure of this formula, one built by analogy with a form of MnTe₂, in space group Pa-3.", "Another structure of this formula, one from the Materials Project in space group P-3m1, lies 34 meV per atom below the crystal.", "The magnetic order is undecided, since the lowest states are too close to rank with confidence. One of them has a net moment of 0.5 μB per formula unit, and the values are for another. Spins are parallel out to 6.27 Å, and opposed in all of the V1–V1 pairs at 6.89 Å and in all of the V2–V2 pairs at 6.90 Å. The spins form alternating (001) layers, 6.9 Å apart.", "This is the lowest state found from 18 collinear starts. The list's distances and energies, per V, are from rougher runs with fewer k-points, on the structure to which parallel spins first relaxed. With the two compared states relaxed and with the full k-points, this state lies 4.0 meV per V below parallel spins. The list leaves out further states, from +43 up.", "Parallel spins gain 9.3 meV per V by a distortion that changes the crystal's symmetry, to which an opposed order led, and the comparison allows for that.", "The ground state's bands, in r²SCAN+rVV10, touch or overlap only slightly, and that functional can close a real gap."]}}